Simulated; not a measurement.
{"formula": "VO2F", "space_group": "Cc", "property": "phonon spectrum", "method": {"name": "harmonic phonons by finite displacements in r²SCAN", "program": "The DFT code for the forces and phonopy 4.13 for the dynamical matrices, with our own scripts for the force constants, their interpolation and the sums", "known_error": "In our tests of r²SCAN on insulators without moments, the highest optical frequency at Γ, without any longitudinal shift, was typically 1.3% from the measured one (91 crystals) and the entropy at 298 K 1.2% (62), with nine in ten within about 6 and 4%, but one soft polar mode was 30% too low. Those tests had phonopy's usual interpolation, and not this one, which hasn't been tested against measurement. It's least sure for the softest sound waves, which it can make too stiff or too soft, and so for the displacements, above all in layers, chains or molecules."}, "notes": ["The force constants are from frozen waves at 6 distinct wavevectors, on a superlattice that is at least 9 Å across. One further wave was calculated apart, and the interpolation doesn't use it.", "The LO–TO splitting is from Born charges and ε∞ found by perturbation theory with r²SCAN.", "The optical frequencies at Γ are without the shift of the longitudinal modes.", "On a superlattice under 10 Å across the displacements may be off by 5% or more, since it has few of the long waves on which they rest.", "The sums over the modes are given whether or not the crystal survives to each temperature, and leave out anharmonicity and thermal expansion.", "An instability between the calculated wavevectors could be missed, as could a weak one to a uniform strain.", "The Debye temperature is that of a Debye spectrum with the same mean frequency, and can lie far from the usual one, which rests on the sound waves.", "Wavevectors q are in the reciprocal axes of the conventional cell.", "The remaining notes are on the crystal's structure and ground state.", "The gap in r²SCAN is typically 20 to 30% too narrow, by our tests."], "structure": {"cell": {"a": 8.98, "b": 4.993, "c": 5.162, "beta": 122.59}, "sites": [["V", "4a", 0, 0.2336, 0], ["O", "4a", -0.0011, 0.0371, 0.7016], ["O", "4a", 0.2006, 0.3321, 0.1955], ["F", "4a", 0.4137, 0.0355, 0.6915]], "relaxed_in": "r²SCAN", "starting_structure": "a calculated one from the Materials Project"}, "values": {"has_imaginary_modes": false, "highest_frequency_cm-1": 1068, "optical_frequencies_at_gamma_cm-1": [81, 98, 166, 187, 187, 253, 271, 273, 293, 371, 374, 387, 406, 407, 454, 456, 518, 611, 876, 934, 1047], "highest_longitudinal_frequency_at_gamma_cm-1": 1049, "frequencies_at_zone_boundary_cm-1": {"q = (1/2, 1/2, 1/2)": [83, 99, 132, 136, 174, 199, 229, 236, 277, 291, 298, 314, 320, 345, 366, 398, 402, 428, 521, 545, 818, 869, 950, 1052], "q = (1, 0, 0)": [88, 92, 106, 165, 191, 207, 211, 227, 230, 274, 305, 315, 334, 344, 385, 400, 400, 446, 471, 530, 611, 888, 972, 1068], "q = (1/2, 1/2, 0)": [93, 117, 125, 142, 160, 196, 205, 237, 272, 300, 316, 330, 340, 355, 368, 401, 412, 428, 489, 541, 609, 913, 1027, 1042], "q = (0, 0, 1/2)": [102, 102, 134, 134, 195, 195, 233, 233, 277, 277, 331, 331, 342, 342, 398, 398, 440, 440, 478, 478, 841, 841, 1029, 1029], "q = (1, 0, 1/2)": [111, 111, 130, 130, 173, 173, 242, 242, 277, 277, 337, 337, 365, 365, 374, 374, 443, 443, 475, 475, 854, 854, 1031, 1031]}, "dispersion_cm-1": {"(ζ, 0, 0)": {"ζ = 0": [0, 0, 0, 84, 98, 170, 187, 187, 253, 273, 273, 293, 372, 385, 387, 406, 414, 456, 470, 518, 612, 876, 1047, 1049], "ζ = 1/4*": [33, 34, 61, 93, 117, 175, 187, 188, 251, 273, 279, 298, 369, 380, 383, 406, 410, 457, 471, 520, 611, 876, 1039, 1054], "ζ = 1/2*": [63, 64, 103, 120, 155, 180, 193, 198, 247, 273, 291, 308, 360, 361, 381, 404, 406, 455, 473, 524, 611, 878, 1017, 1063], "ζ = 3/4*": [82, 85, 107, 161, 177, 189, 211, 212, 238, 274, 301, 316, 341, 349, 383, 401, 403, 450, 472, 528, 611, 884, 987, 1068], "ζ = 1": [88, 92, 106, 165, 191, 207, 211, 227, 230, 274, 305, 315, 334, 344, 385, 400, 400, 446, 471, 530, 611, 888, 972, 1068]}, "(0, ζ, 0)": {"ζ = 0": [0, 0, 0, 81, 100, 166, 187, 187, 258, 271, 274, 364, 371, 374, 387, 407, 418, 454, 518, 577, 611, 934, 1007, 1048], "ζ = 1/4*": [51, 70, 76, 106, 112, 183, 195, 215, 267, 271, 293, 353, 361, 372, 381, 404, 414, 441, 504, 568, 613, 935, 1001, 1052], "ζ = 1/2*": [107, 118, 126, 138, 155, 197, 209, 230, 276, 295, 318, 330, 343, 348, 380, 398, 407, 427, 488, 546, 610, 930, 985, 1061], "ζ = 3/4*": [107, 120, 149, 168, 173, 188, 206, 238, 262, 264, 316, 321, 334, 350, 366, 395, 416, 448, 496, 507, 608, 906, 974, 1067], "ζ = 1": [88, 92, 106, 165, 191, 207, 211, 227, 230, 274, 305, 315, 334, 344, 385, 400, 400, 446, 471, 530, 611, 888, 972, 1068]}, "(0, 0, ζ)": {"ζ = 0": [0, 0, 0, 82, 98, 170, 187, 240, 253, 273, 293, 329, 372, 387, 406, 407, 422, 456, 498, 518, 797, 876, 1005, 1047], "ζ = 1/8*": [29, 38, 63, 98, 108, 175, 186, 243, 252, 274, 299, 331, 368, 383, 402, 407, 423, 455, 494, 515, 800, 874, 1007, 1046], "ζ = 1/4*": [57, 75, 108, 125, 137, 189, 191, 248, 252, 276, 315, 333, 357, 372, 393, 407, 426, 451, 484, 506, 809, 869, 1013, 1042], "ζ = 3/8*": [82, 103, 130, 130, 175, 197, 216, 241, 264, 280, 330, 331, 347, 354, 390, 406, 433, 445, 475, 492, 824, 857, 1021, 1037], "ζ = 1/2": [102, 102, 134, 134, 195, 195, 233, 233, 277, 277, 331, 331, 342, 342, 398, 398, 440, 440, 478, 478, 841, 841, 1029, 1029]}}, "density_of_states": {"bin_width_cm-1": 100, "percent_of_modes": [4, 21, 17, 23, 12, 5, 2, 1, 4, 4, 6]}, "mean_frequency_cm-1": 394, "mean_frequency_by_element_cm-1": {"V": 372, "O": 450, "F": 304}, "debye_temperature_of_the_mean_frequency_K": 755, "widest_gap_cm-1": 30, "branch_groups": [{"branches": 20, "range_cm-1": [0, 577], "kinetic_energy_percent": {"O": 44, "F": 30, "V": 26}}, {"branches": 2, "range_cm-1": [607, 935], "kinetic_energy_percent": {"O": 76, "V": 20}}, {"branches": 2, "range_cm-1": [945, 1068], "kinetic_energy_percent": {"O": 81, "V": 19}}], "zero_point_energy_meV_per_atom": 73.2, "vibrational_free_energy_meV_per_atom": {"50 K": 73, "100 K": 72, "200 K": 63, "298 K": 48, "600 K": -35, "1000 K": -199}, "vibrational_entropy_J_per_K_mol_atoms": {"50 K": 1.0, "100 K": 4.2, "200 K": 11.9, "298 K": 18.5, "600 K": 33.1, "1000 K": 45.1}, "isochoric_heat_capacity_J_per_K_mol_atoms": {"50 K": 2.4, "100 K": 7.5, "200 K": 14.8, "298 K": 18.4, "600 K": 22.7, "1000 K": 24.0}, "isochoric_specific_heat_at_298_K_J_per_g_K": 0.723, "mean_on_site_force_constant_N_per_m": {"V": 611, "O": 278, "F": 123}, "rms_displacement_along_one_axis_at_298_K_Å": {"V": 0.073, "O": 0.102, "F": 0.101}, "rms_displacement_along_one_axis_at_0_K_Å": {"V": 0.039, "O": 0.062, "F": 0.061}, "rms_displacement_by_axis_at_298_K_Å": {"V": {"a": 0.077, "b": 0.071, "c": 0.067}, "O": {"a": 0.104, "b": 0.102, "c": 0.097}, "F": {"a": 0.102, "b": 0.096, "c": 0.1}}}, "ground_state": {"method": "r²SCAN", "program": "dft", "energy_above_hull_meV_per_atom": 4, "magnetic_order": "none"}, "notes_on_the_results": {"notes": ["For the interpolation, each force constant, apart from the dipoles' part, which is summed by Ewald's method, is shared among its pair's periodic images, with weights that fall as the seventh power of their distance, and the shares are then adjusted to meet Born and Huang's conditions of rotational invariance and zero stress. That leaves the modes at the superlattice's own wavevectors as they were calculated.", "Calculated apart, the lowest mode is 33 cm⁻¹ at q = (1/8, 1/8, 0), where the interpolation gives 29.", "The zone's boundary is listed only where a wave doubles the cell. The softest mode there has 58% of its kinetic energy on O and 39% on V. O moves furthest.", "The dispersion's lines are in the reciprocal axes of the conventional cell, and run from Γ up to the wave that doubles the primitive cell. A point with * is interpolated, which is least sure for the lowest branches, and can make a real mode imaginary, or an imaginary one real. At ζ = 0 the longitudinal modes have their shift for that direction. On a superlattice under 10 Å across, a low mode with * can be off by half or more, as one was in our test of HfVGe."]}, "run_times": {"this_property": ["r²SCAN single point, 26 runs (8 atoms): from 12 s (240 k-points) to 21 s (288 k-points) on 4 vCPUs (AMD EPYC), summing to 7.1 min.", "r²SCAN single point, 110 runs: from 7 s (16 atoms, 120 k-points) to 60 s (64 atoms, 36 k-points) on 16 vCPUs (AMD EPYC), summing to 35 min.", "r²SCAN DFPT permittivity and Born charges with their ground state (8 atoms, 144 k-points, further k-points of its own for the field's response): 25 s on 16 vCPUs (AMD EPYC).", "phonopy, phonon spectrum and thermal properties from given force constants (8 atoms): 4 s on 4 vCPUs (AMD EPYC).", "phonopy, phonon spectrum and thermal properties from given force constants (8 atoms): 41 s on 1 vCPU (Intel Xeon).", "phonopy, phonon density of states from given force constants (8 atoms): 19 s on 1 vCPU (Intel Xeon).", "phonopy, phonon dispersion from given force constants (8 atoms): 1 s on 1 vCPU (Intel Xeon).", "Together these used 10 vCPU-hours."]}}